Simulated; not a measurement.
{"formula": "Sr3Fe2VO9", "space_group": "P-3m1", "property": "relaxed structure and formation energy", "method": {"name": "r²SCAN+U (U = 2.5 eV on Fe and 1 eV on V)", "program": "dft", "known_error": "On oxides and halides with a U in our tests, it missed measured formation enthalpies by 0.03 eV per atom and volumes by 1% on average. Its competing phases and elements may have used one too. Put on one zero, their energies agreed within 0.13 meV per atom in nine of ten, but about one magnetic run in fifty ended in another state."}, "notes": ["A learned potential took the relaxation's first steps, and DFT finished it. No distortion of lower symmetry was looked for, except any that an order of spins or orbitals brings, so the crystal may be unstable against one.", "The hull is built from a list of measured and predicted phases of these elements, in the same method. Most of those were relaxed by a learned potential and then loosely by DFT, which in a few left the potential's cell as it was.", "The energies of the metals with a U, and of O₂, F₂ and Cl₂, each have a shift that is fitted to measured formation enthalpies.", "The states at the Fermi level are averaged over about 0.1 eV.", "A label such as Sr1 counts that element's sites, in the structure's order.", "The formation energy is relative to fcc Sr (ferromagnetic in r²SCAN, unlike the real metal; the moments lower that metal by about 8 meV per Sr atom), Fe's fitted energy, V's fitted energy and O₂'s fitted energy.", "Our list of phases has no other structure of this formula, so none was compared.", "r²SCAN+U can choose the wrong magnetic order, or give one to a crystal that really has none."], "caution": "Some of these results are doubtful; see the notes after them.", "values": {"formation_energy_eV_per_atom": -2.524, "energy_above_hull_meV_per_atom": 53, "band_gap_eV": 0.0, "states_at_fermi_level_per_eV_per_atom": 0.08, "unenhanced_sommerfeld_coefficient_mJ_per_K2_per_mol_of_atoms": 0.19, "density_g_per_cm3": 5.44, "volume_Å3_per_atom": 11.6, "magnetic_order": "antiferromagnetic", "kind_of_order_is_decided_in_this_method": true, "net_moment_μB_per_formula_unit": 0.0, "dimensions_of_bonding": 3, "is_polar": false, "nearest_neighbours_Å": {"V–O": 1.88, "Fe–O": 1.92, "Sr–O": 2.73}, "neighbours": {"Sr1": "12 O (6 at 2.73 and 6 at 2.75 Å) [SrO₁₂ cuboctahedron]", "Sr2": "12 O (3 at 2.73 and 9 at 2.74 Å) [SrO₁₂ cuboctahedron]", "Fe": "6 O (3 at 1.92 and 3 at 2.00 Å) [FeO₆ octahedron]", "V": "6 O at 1.88 Å [VO₆ octahedron]", "O1": "2 Fe at 1.92 Å (180° apart) and 4 Sr at 2.73 Å", "O2": "1 V at 1.88 Å, 1 Fe at 2.00 Å (V–O–Fe 179°) and 4 Sr (3 at 2.74 and 1 at 2.75 Å)"}, "shortest_distances_of_other_pairs_Å": {"Sr–Fe": 3.32, "Sr–V": 3.35, "Fe–Fe": 3.85, "Sr–Sr": 3.86, "Fe–V": 3.88}, "lowest_mixture_of_other_formulas": [{"formula": "Sr3V2O8", "space_group": "R-3m", "share_of_atoms": 0.433, "formation_energy_eV_per_atom": -3.057, "structure_is_from": "the Materials Project"}, {"formula": "Sr4Fe4O11", "space_group": "Cmmm", "share_of_atoms": 0.317, "formation_energy_eV_per_atom": -2.33, "structure_is_from": "the Materials Project"}, {"formula": "SrFeO3", "space_group": "Pm-3m", "share_of_atoms": 0.167, "formation_energy_eV_per_atom": -2.236, "structure_is_from": "the Materials Project"}, {"formula": "Fe2O3", "space_group": "R-3c", "share_of_atoms": 0.083, "formation_energy_eV_per_atom": -1.703, "structure_is_from": "the Materials Project"}], "energy_above_that_mixture_meV_per_atom": 53}, "structure": {"cell": {"a": 5.469, "c": 6.717}, "sites": [["Sr", "1a", 0, 0, 0], ["Sr", "2d", "1/3", "2/3", 0.3312], ["Fe", "2d", "1/3", "2/3", 0.8363], ["V", "1b", 0, 0, 0.5], ["O", "3e", 0.5, 0, 0], ["O", "6i", 0.1624, 0.8376, 0.6606]], "relaxed_in": "r²SCAN+U (U = 2.5 eV on Fe and 1 eV on V)", "before_relaxation": {"source": "a calculated one from the Alexandria database", "space_group": "P-3m1", "cell": {"a": 5.531, "c": 6.808}, "sites": [["Sr", "1a", 0, 0, 0], ["Sr", "2d", "1/3", "2/3", 0.3302], ["Fe", "2d", "1/3", "2/3", 0.834], ["V", "1b", 0, 0, 0.5], ["O", "3e", 0.5, 0, 0], ["O", "6i", 0.1626, 0.8374, 0.6607]]}}, "notes_on_the_results": {"notes": ["Through its 12 O, Sr1 shares faces with 6 Sr, 6 Fe and 2 V, and corners with 12 Sr. Through its 12 O, Sr2 shares faces with 6 Sr, 5 Fe and 3 V, and corners with 12 Sr. Through its 6 O, Fe shares faces with 8 Sr, and corners with 3 Fe (Fe–O–Fe 180°) and 3 V. Through its 6 O, V shares faces with 8 Sr, and corners with 6 Fe.", "In its magnetic order, a distortion strains the crystal by up to 0.8% and shifts atoms by up to 0.06 Å, which is averaged out in the structure that is given. Before that averaging, half of Fe has 6 O at 1.93 to 2.02 Å and half has 6 O at 1.90 to 2.12 Å.", "Occupations of the d shells' natural orbitals, out of 1 for each spin, with U = 2.5 eV on Fe and 1 eV on V: Fe, majority 1.00 × 3, 0.96, 0.90 and minority 0.28, 0.26, 0.14 × 3; V, majority 0.40, 0.39, 0.28 × 3 and minority 0.37, 0.36, 0.28 × 3.", "The electrons with a U may settle in several states, and this is the lowest that a search found in this cell.", "The crystal comes out as a metal with its U, which suits insulators: a U favours moments, and an order of charges or orbitals that would open a gap can be missed."]}, "run_times": {"relaxation_and_ground_state": ["The learned potential PET-OMat, first guess at the structure, which DFT may not use (15 atoms): 7 s on 4 vCPUs (Intel Xeon).", "r²SCAN+U single point, 6 runs (15 atoms, spin-polarised): from 12 s (72 k-points) to 44 s (144 k-points, light settings) on 4 vCPUs (AMD EPYC), summing to 2.1 min.", "r²SCAN+U single point, 18 runs (spin-polarised): from 11 s (30 atoms, 72 k-points, light settings) to 4.7 min (60 atoms, 288 k-points) on 16 vCPUs (AMD EPYC), summing to 16 min.", "r²SCAN+U search for the lowest filling of the orbitals (15 atoms, 18 k-points, spin-polarised, light settings): 30 s on 4 vCPUs (AMD EPYC).", "r²SCAN+U search for the lowest filling of the orbitals (60 atoms, 5 k-points, spin-polarised, light settings): 30 s on 16 vCPUs (AMD EPYC).", "r²SCAN+U relaxation, 4 runs (spin-polarised): from 18 s (15 atoms, 288 k-points, 6 steps) to 3.0 min (60 atoms, 80 k-points, 8 steps) on 16 vCPUs (AMD EPYC), summing to 5.4 min.", "r²SCAN+U single point (15 atoms, 144 k-points, light settings): 15 s on 4 vCPUs (AMD EPYC).", "r²SCAN+U single point with band energies (60 atoms, 288 k-points, bands at 105 k-points, spin-polarised): 6.6 min on 16 vCPUs (AMD EPYC).", "Together these used 7.7 vCPU-hours."]}}